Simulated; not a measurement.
{"formula": "YCrO4", "space_group": "I4_1/amd", "property": "the elastic constants, and the bulk, shear and Young's moduli", "method": {"name": "small strains, starting from the crystal as relaxed in vdW-DF2", "program": "VASP 6.6.1", "run_in": "vdW-DF2", "as_run": ["VASP strained the relaxed crystal, in vdW-DF2."], "in_general": "The cell is strained slightly along each independent direction, its atoms are relaxed, and the elastic constants are read from the stresses, in the ground state's own method and magnetic order. The moduli are Hill's means for a dense polycrystal at 0 K. They say how a perfect crystal gives at first, and nothing of when it yields or breaks. Our DFT code, VASP or ABINIT gives the forces and stresses, and our own scripts fit the constants to them. Outside our DFT code they also relax the atoms, and they correct VASP's stress for its cutoff.", "caveats": ["The ground state's runs didn't search the filling of the open d or f shell, so a state of lower energy, perhaps with a gap, may have been missed."]}, "notes": ["VASP strained the relaxed crystal, in vdW-DF2."], "values": {"bulk_modulus_in_GPa": null, "shear_modulus_in_GPa": null, "Young's_modulus_in_GPa": null}, "structure": {"origin_choice": 2, "cell": {"a": 7.243, "c": 6.401}, "sites": [["Y", "4a", 0, 0.75, 0.125], ["Cr", "4b", 0, 0.25, 0.375], ["O", "16h", 0, 0.0663, 0.2022]], "relaxed_in": "vdW-DF2", "starting_structure": "a measured one from the Crystallography Open Database"}, "notes_on_the_results": {"notes": ["Stiffness: no result. A strained cell's calculation didn't finish."]}, "run_times": {"this_calculation": ["The learned potential PET-OMat, finite-difference Hessian to precondition DFT's relaxation (12 atoms): 12 s on 4 vCPUs (AMD EPYC).", "VASP, vdW-DF2 relaxation in a fixed cell for the elastic constants, unfinished (12 atoms, 10×10×10 k-mesh, spin-polarised): 6.0 h on 16 vCPUs (Intel Xeon).", "Together these used 96 vCPU-hours."]}}